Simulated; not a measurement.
{"formula": "Cu3TaS4", "space_group": "P-43m", "property": "Seebeck coefficient against doping and temperature", "of": {"carriers": "electrons"}, "method": {"name": "Boltzmann equation at a constant relaxation time, on r²SCAN's bands with spin–orbit coupling", "program": "The DFT code and BoltzTraP2 26.3.1"}, "notes": ["BoltzTraP2 interpolated the bands from 74 k-points that symmetry leaves distinct, and misses further points near the edges by about 1 meV.", "Each mass is that of one parabolic band with as many electrons and the same conductivity or Seebeck coefficient.", "While one sign of carrier conducts, the coefficient depends on how the relaxation time changes with energy, and not on its length. The second set of values has scattering in proportion to the density of states, which in doped crystals missed measurements by more, nearly always falling short, and sometimes had the wrong sign.", "The highest power factor is sought among the dopings of 10¹⁷ to 10²¹ per cm³ that give the coefficient the carriers' own sign, and leave the Fermi level within 0.5 eV of the gap.", "Doping only moves the Fermi level in the static crystal's bands, which is crude at 10²¹ per cm³. Phonon drag and polarons are left out, and whether the crystal can be so doped or so heated isn't calculated.", "The remaining notes are on the crystal's structure and ground state.", "r²SCAN puts Cu's and Ag's filled d levels too high, so such a compound's gap is typically 0.6 to 1.1 eV too narrow, and can close."], "caution": "Some of these results are doubtful; see the notes after them.", "values": {"net_doping_per_cm3": [1e+18, 1e+19, 1e+20, 1e+21], "seebeck_coefficient_microvolt_per_K": {"300 K": [-641, -443, -248, -86], "600 K": [-719, -520, -323, -133], "900 K": [-756, -558, -360, -164]}, "seebeck_coefficient_with_scattering_by_density_of_states_microvolt_per_K": {"300 K": [-593, -395, -203, -53], "600 K": [-672, -474, -278, -95], "900 K": [-715, -516, -319, -126]}, "conductivity_over_relaxation_time_1e18_per_ohm_m_s": {"300 K": [0.02, 0.2, 2.0, 19], "600 K": [0.018, 0.18, 1.8, 17], "900 K": [0.015, 0.15, 1.5, 13]}, "fermi_level_above_the_conduction_band_bottom_eV": {"300 K": [-0.13, -0.07, 0.0, 0.11], "600 K": [-0.31, -0.19, -0.07, 0.08], "900 K": [-0.52, -0.34, -0.16, 0.04]}, "conductivity_mass_in_electron_masses": {"300 K": [1.4, 1.4, 1.4, 1.5], "600 K": [1.5, 1.5, 1.6, 1.7], "900 K": [1.9, 1.9, 1.9, 2.1]}, "seebeck_mass_in_electron_masses": {"300 K": [3.1, 3.1, 3.1, 3.0], "600 K": [2.9, 2.9, 2.8, 2.6], "900 K": [2.6, 2.6, 2.5, 2.3]}, "highest_power_factor_over_relaxation_time_1e10_W_per_m_K2_s": {"300 K": 16, "600 K": 31, "900 K": 37}, "doping_at_that_power_factor_per_cm3": {"300 K": 4e+20, "600 K": 6e+20, "900 K": 8e+20}, "seebeck_coefficient_at_that_power_factor_microvolt_per_K": {"300 K": -138, "600 K": -173, "900 K": -187}, "gap_of_these_bands_eV": 2.04}, "structure": {"cell": {"a": 5.493}, "sites": [["Cu", "3c", 0, 0.5, 0.5], ["Ta", "1b", 0.5, 0.5, 0.5], ["S", "4e", 0.2576, 0.2576, 0.2576]], "relaxed_in": "r²SCAN", "starting_structure": "a calculated one from the Materials Project"}, "ground_state": {"method": "r²SCAN", "program": "dft", "energy_above_hull_meV_per_atom": 0, "magnetic_order": "none"}, "notes_on_the_results": {"notes": ["The bands have a gap of 2.04 eV, against a gap of 2.09 eV without spin–orbit coupling.", "Within 0.3 eV of their bottom, the conduction bands have minima at X (3 valleys). Valleys with a barrier of under 15 meV between them count as one."], "on_the_method": {"known_error": "In our only tests with gaps over 1 eV in r²SCAN, on three oxides and TiCoSb, whose gaps reach 2.2 eV, it fell short of all 14 measured coefficients, typically by a third."}}, "run_times": {"this_property": ["r²SCAN+SOC single point with band energies, 2 runs (8 atoms, 54 k-points): 20 s (bands at 11 k-points) and 25 s (bands at 19 k-points) on 4 vCPUs (AMD EPYC).", "r²SCAN+SOC single point with band energies (8 atoms, 54 k-points, bands at 84 k-points): 21 s on 16 vCPUs (AMD EPYC).", "BoltzTraP2, band interpolation and Boltzmann transport (8 atoms, 22 bands, 74 irreducible k-points): 7 s on 4 vCPUs (AMD EPYC).", "BoltzTraP2, band interpolation and search for valleys (8 atoms, 22 bands, 74 irreducible k-points): 2 s on 4 vCPUs (AMD EPYC).", "Together these used 9.2 vCPU-minutes."]}}